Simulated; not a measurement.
{"formula": "Ni2RhCu", "space_group": "Cm", "property": "magnetic ground state among collinear orders", "method": {"name": "r²SCAN", "program": "dft", "known_error": "On metals of V to Ni other than oxides and halides in our tests, it told rightly whether a magnet has a net moment or is an antiferromagnet in 82 of 96, made strong magnets' net moments 14% too large on average, and gave moments to 13 of 22 that have no magnetic order. Its competing phases and elements may have used any of our builds. Put on one zero, their energies agreed within 0.13 meV per atom in nine of ten, but about one magnetic run in fifty ended in another state."}, "notes": ["The moments are spins alone, and a site's is that within a sphere whose radius is about 0.4 of its atom's shortest bond.", "A label such as Ni1 counts that element's sites, in the structure's order.", "Moments that are too large can reverse the polarisation's sign, as they do in iron.", "In our tests r²SCAN made most magnetic metals' net moments too large, a few by over half. A weak moment can be several times too large, and even a large one may not be real."], "caution": "Some of these results are doubtful; see the notes after them.", "structure": {"cell": {"a": 8.416, "b": 2.579, "c": 4.396, "beta": 100.78}, "sites": [["Ni", "2a", 0, 0, 0], ["Ni", "2a", 0.2542, 0, 0.7484], ["Rh", "2a", 0.5048, 0, 0.5046], ["Cu", "2a", 0.7496, 0, 0.2347]], "relaxed_in": "r²SCAN", "starting_structure": "a calculated one from the Alexandria database"}, "values": {"magnetic_order": "ferromagnetic", "kind_of_order_is_decided_in_this_method": true, "net_moment_μB_per_formula_unit": 2.08, "magnetisation_T": 0.52, "site_moments_μB": {"Ni1": 0.69, "Ni2": 0.85, "Rh": 0.65, "Cu": 0.05}, "spin_polarisation_at_fermi_level_percent": -44, "list_of_orders": [{"order": "parallel spins", "energy_meV_per_magnetic_atom": 0}, {"order": "spins opposed in none of the Ni1–Ni2 pairs at 2.51 Å, none of the Ni2–Rh pairs at 2.53 Å, all of the Ni1–Rh pairs at 2.56 Å, none of the Ni1–Ni2 pairs at 2.58 Å and all at 3.58 Å (0.4 μB on Rh)", "energy_meV_per_magnetic_atom": 30}, {"order": "spins opposed in none of the Ni1–Ni2 pairs at 2.51 Å, all at 2.58 Å and all at 3.58 Å (0.4 to 0.8 μB on Ni and no moment on Rh)", "energy_meV_per_magnetic_atom": 38}]}, "ground_state": {"method": "r²SCAN", "program": "dft", "energy_above_hull_meV_per_atom": 44}, "notes_on_the_results": {"notes": ["By their coarse meshes of k-points, the list's energies can be several meV off.", "The polarisation is averaged over about 0.1 eV, and is negative since it favours the minority spin.", "This is the lowest state found from 25 collinear starts. The list's distances and energies, per Ni or Rh atom, are from rougher runs with fewer k-points, on the structure relaxed from parallel spins. With the two compared states relaxed and with the full k-points, the best other state lies 28 meV per Ni or Rh atom higher. The list leaves out further states, from +40 up."]}}